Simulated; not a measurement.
{"formula": "YGaO3", "space_group": "Pnma", "property": "electronic permittivity and Born charges", "method": {"name": "HSE06 perturbation theory, with the ions held, on the structure from r²SCAN", "program": "dft", "known_error": "In our tests of HSE06 on 19 crystals without moments, the electronic permittivity was typically 2% from the measured one, and at worst 35% too low."}, "notes": ["The indices and the reflectance, at normal incidence, hold well below the gap and above the vibrations, and the polarisability is by Clausius and Mossotti's relation. A single permittivity is a mean over directions, and the single index and the reflectance follow from the mean electronic permittivity. The principal indices are listed lowest first, and the birefringence is their spread.", "Tensors have x along a and y in the plane of a and b, and a Born tensor is that of the atom at its site's listed position, with a row for each direction of the field. An element's sites are numbered in the structure's order.", "The structure's stability wasn't tested in HSE06.", "The remaining notes are on the crystal's structure and ground state.", "The gap in r²SCAN is typically 20 to 30% too narrow, by our tests."], "values": {"electronic_permittivity": 4.01, "refractive_index": 2.0, "principal_refractive_indices": [1.985, 2.01, 2.011], "birefringence": 0.026, "reflectance_below_the_gap": 0.111, "electronic_polarisability_Å3_per_formula_unit": 6.56, "electronic_permittivity_tensor": [[4.04, 0, 0], [0, 3.94, 0], [0, 0, 4.04]], "born_charges_e": [{"site": "Y", "mean": 3.8, "tensor": [[3.87, 0, 0.07], [0, 3.62, 0], [0.19, 0, 3.92]]}, {"site": "Ga", "mean": 3.33, "tensor": [[3.39, -0.08, 0.09], [-0.04, 3.31, 0.01], [0.13, 0.1, 3.29]]}, {"site": "O1", "mean": -2.38, "tensor": [[-2.12, 0, -0.34], [0, -2.58, 0], [-0.33, 0, -2.45]]}, {"site": "O2", "mean": -2.37, "tensor": [[-2.57, 0.12, 0.18], [0.14, -2.18, -0.09], [0.16, -0.12, -2.38]]}]}, "structure": {"cell": {"a": 5.535, "b": 7.547, "c": 5.256}, "sites": [["Y", "4c", 0.0671, 0.25, 0.4821], ["Ga", "4a", 0, 0, 0], ["O", "4c", 0.4651, 0.25, 0.6057], ["O", "8d", 0.197, 0.5543, 0.6952]], "relaxed_in": "r²SCAN", "starting_structure": "a calculated one from the Materials Cloud three-dimensional crystals database, as copied in the data set Massive Atomic Diversity"}, "ground_state": {"method": "r²SCAN", "program": "dft", "energy_above_hull_meV_per_atom": 31, "magnetic_order": "none"}, "notes_on_the_results": {"notes": ["The field's k-mesh was a little too coarse. So the response is corrected by two thirds of the change that r²SCAN shows from that mesh to a converged one, since HSE06's electronic permittivity changed by about that share in our tests. Uncorrected, its mean is 4.00."]}, "run_times": {"this_property": ["HSE06 single point (20 atoms, 18 k-points): 24 s on 16 vCPUs (AMD EPYC).", "HSE06 DFPT permittivity and Born charges with their ground state (20 atoms, 18 k-points): 8.5 min on 16 vCPUs (AMD EPYC).", "r²SCAN DFPT permittivity and Born charges with their ground state, 2 runs (20 atoms): 52 s (18 k-points) and 1.7 min (54 k-points, 96-point k-mesh for the field's response in a reduced basis) on 16 vCPUs (AMD EPYC).", "Together these used 3.0 vCPU-hours."]}}